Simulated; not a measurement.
{"material": "amorphous Si₇₄Mg₂₀P₆ oxide", "family": "silicate glasses and oxynitrides", "design": {"base": "Si", "second": "Mg", "second_percent": 20, "third": "P", "third_percent": 6, "fourth": null, "fourth_percent": 0, "nitrogen": 0}, "nominal_atomic_percent": {"Mg": 7.07, "O": 64.66, "P": 2.12, "Si": 26.15}, "method": "One cell of this glass, which learned potentials quenched from the melt and DFT then relaxed. One cell's values scatter about the glass's. Springs kept the hot anions from pairing. So fast a quench leaves more disorder than a real glass has, and the composition may really crystallise or unmix. VASP then calculated the cells in r²SCAN+rVV10 at one k-point, without spin. A cell counts as relaxed if no force is over 0.15 eV/Å. A learned potential proposes how the ions follow a strain or a field, and directions in which it slides are pinned. That can leave one cell's modulus a fifth too high. The moduli are Voigt's averages, an upper bound. Neighbours are counted within 1.32 times the cation's usual distance to its three nearest anions, and their means are over the cations. The mean bond length averages each kind of bond's median. The formation energy is from the elements' crystals and molecules, whose runs had their own cutoff and k-meshes, with no correction. The electrons' responses are plain r²SCAN's. The spectrum is of independent electrons on a finer mesh, with the empty bands raised by HSE06's shift. Tauc's line is fitted where α is 30,000 to 200,000 per cm, and no gap is given where it ends well below the cells' lowest transitions. The index is at 633 nm, from ε∞ in a finite field, with that spectrum's dispersion.", "check_against_measurements": {"summary": "Against measurements on dense films and bulk glasses of oxides and oxynitrides, this method's mean error, and its root-mean-square error in a change, were: density 1% low and 5% (45 cases); Young's modulus 18% low and 21% (29 cases); index 1% high and 3% (34 cases); dielectric constant κ 3% low and 37% (76 cases); Tauc gap 13% low and 23% (31 cases, and 1 with no value). Over amorphous materials of all sorts, they were 1% high and 2% for 50 bond lengths, and 1% high and 13% for 53 coordination numbers. No formation energy or thermal conductivity was compared.", "properties": {"density": {"bar": "met", "least_change_taken_as_resolved": "12%"}, "Young's modulus": {"bar": "missed, with an error in a change of 21% (23% among films), against a bar of 11% and 64% for predicting no change", "least_change_taken_as_resolved": "26%"}, "refractive index": {"bar": "missed, with an error in a change of 4.1% among films, against a bar of 3.5% and 19% for predicting no change", "least_change_taken_as_resolved": "7%"}, "dielectric constant κ": {"bar": "missed, with an error in a change of 37% (45% among films), against a bar of 15% and 90% for predicting no change", "least_change_taken_as_resolved": "57%"}, "Tauc gap": {"bar": "missed, with an error in a change of 23%, against a bar of 9% and 39% for predicting no change", "least_change_taken_as_resolved": "26%"}, "mean bond length": {"bar": "missed, with an error in a change of 2.7% among films, against a bar of 2% and 22% for predicting no change", "least_change_taken_as_resolved": "4%"}, "mean coordination number": {"bar": "missed, with an error in a change of 13% (15% among films), against a bar of 10% and 69% for predicting no change", "least_change_taken_as_resolved": "17%"}}}, "atoms_in_the_cell": {"Mg": 7, "O": 64, "P": 2, "Si": 26}, "density_g_per_cm3": 2.437, "youngs_modulus_gpa": 71.656, "mean_coordination": 4.143, "mean_bond_length_angstrom": 1.715, "formation_energy_ev_per_atom": -2.918, "static_dielectric_constant": 4.842, "refractive_index": 1.511, "tauc_gap_ev": 6.69, "bulk_modulus_gpa": 43.292, "shear_modulus_gpa": 29.268, "electronic_dielectric_constant": 2.257, "hse06_gap_between_levels_at_gamma_ev": 5.877, "failures": [], "structure_from_the_learned_potential": {"cubic_cell_side_angstrom": 11.083, "positions_angstrom": {"Mg": [[0.667, 10.717, 9.124], [9.467, 2.257, 4.565], [4.773, 3.613, 7.085], [7.0, 3.13, 4.312], [0.957, 8.697, 5.82], [5.903, 2.289, 9.215], [10.379, 0.844, 0.338]], "O": [[8.693, 4.006, 3.739], [8.681, 8.024, 0.259], [0.055, 10.105, 10.948], [5.23, 3.616, 5.201], [0.53, 10.411, 2.397], [8.068, 2.944, 5.942], [8.37, 10.202, 7.875], [0.865, 4.619, 7.577], [9.209, 3.348, 8.235], [3.827, 5.217, 7.422], [8.413, 5.454, 7.021], [8.035, 6.117, 2.308], [2.235, 9.096, 0.864], [10.753, 1.346, 5.718], [6.758, 6.912, 9.836], [6.25, 10.25, 3.472], [7.735, 1.356, 9.118], [3.128, 4.377, 1.025], [6.552, 9.378, 0.739], [0.895, 1.839, 0.893], [4.899, 3.074, 10.562], [1.012, 3.758, 2.551], [2.173, 1.246, 6.773], [1.553, 1.578, 3.369], [7.796, 1.306, 3.709], [8.516, 10.545, 10.655], [6.301, 9.702, 6.524], [8.39, 8.021, 6.395], [2.582, 0.229, 9.021], [0.062, 4.338, 10.213], [4.398, 9.093, 4.847], [4.296, 6.227, 5.077], [1.746, 6.201, 2.382], [2.1, 7.015, 6.538], [3.858, 10.498, 7.027], [4.371, 1.73, 7.893], [0.567, 10.211, 7.174], [4.701, 8.283, 10.366], [8.727, 5.405, 10.474], [1.497, 10.587, 4.921], [9.937, 4.564, 1.469], [9.102, 7.363, 8.824], [4.446, 7.893, 7.14], [0.943, 8.064, 4.088], [5.742, 6.58, 1.137], [11.072, 7.957, 1.617], [1.288, 6.407, 9.059], [6.306, 7.619, 3.546], [6.551, 3.674, 7.963], [8.403, 10.194, 5.014], [8.555, 10.13, 2.224], [4.326, 10.614, 0.377], [3.102, 10.801, 2.743], [4.376, 5.673, 10.212], [6.148, 10.438, 9.461], [4.401, 8.706, 2.254], [5.844, 5.03, 3.255], [10.715, 6.978, 6.858], [10.381, 6.118, 3.464], [10.39, 1.066, 9.336], [9.181, 2.762, 10.793], [3.259, 4.363, 3.609], [2.552, 3.934, 9.618], [10.279, 1.965, 2.68]], "P": [[0.623, 2.283, 2.311], [3.253, 0.681, 7.759]], "Si": [[7.9, 9.555, 6.418], [3.733, 6.528, 6.581], [9.756, 4.3, 11.014], [5.409, 9.683, 10.721], [7.73, 10.8, 9.228], [9.252, 5.155, 2.817], [7.771, 10.805, 3.596], [3.808, 4.198, 10.645], [4.761, 9.293, 6.405], [8.15, 9.464, 0.789], [5.345, 8.917, 3.536], [2.32, 4.715, 2.352], [0.825, 0.41, 6.175], [3.492, 9.819, 1.531], [5.367, 6.818, 10.668], [6.478, 6.354, 2.541], [1.242, 4.736, 9.209], [0.493, 7.098, 2.942], [0.972, 6.25, 7.452], [4.614, 4.815, 4.327], [8.331, 6.928, 10.176], [7.995, 3.857, 7.235], [0.659, 9.343, 1.141], [9.232, 2.14, 9.256], [9.104, 6.877, 7.276], [1.648, 11.038, 3.374]]}}, "structure_relaxed_by_dft": {"cubic_cell_side_angstrom": 11.062, "positions_angstrom": {"Mg": [[0.668, 10.688, 9.125], [9.447, 2.245, 4.553], [4.767, 3.595, 7.066], [6.989, 3.105, 4.295], [0.971, 8.687, 5.819], [5.895, 2.283, 9.195], [10.361, 0.861, 0.343]], "O": [[8.678, 4.002, 3.743], [8.666, 8.003, 0.246], [0.036, 10.096, 10.938], [5.23, 3.604, 5.185], [0.517, 10.397, 2.405], [8.053, 2.911, 5.931], [8.367, 10.184, 7.847], [0.862, 4.587, 7.559], [9.192, 3.359, 8.23], [3.815, 5.194, 7.416], [8.389, 5.435, 6.976], [8.029, 6.115, 2.304], [2.218, 9.083, 0.867], [10.724, 1.346, 5.716], [6.737, 6.913, 9.789], [6.233, 10.236, 3.461], [7.724, 1.358, 9.09], [3.128, 4.37, 1.032], [6.538, 9.356, 0.726], [0.902, 1.844, 0.896], [4.908, 3.068, 10.556], [1.011, 3.756, 2.549], [2.169, 1.246, 6.773], [1.542, 1.582, 3.37], [7.783, 1.306, 3.685], [8.497, 10.53, 10.628], [6.293, 9.685, 6.507], [8.37, 7.999, 6.37], [2.579, 0.228, 9.015], [0.053, 4.332, 10.197], [4.377, 9.074, 4.844], [4.318, 6.219, 5.083], [1.74, 6.202, 2.369], [2.103, 6.989, 6.516], [3.856, 10.485, 7.025], [4.362, 1.728, 7.882], [0.567, 10.186, 7.179], [4.671, 8.272, 10.334], [8.68, 5.379, 10.461], [1.496, 10.574, 4.93], [9.928, 4.564, 1.475], [9.099, 7.321, 8.796], [4.439, 7.881, 7.146], [0.959, 8.07, 4.08], [5.744, 6.581, 1.119], [11.032, 7.941, 1.62], [1.294, 6.385, 9.035], [6.296, 7.611, 3.541], [6.536, 3.663, 7.945], [8.399, 10.179, 4.993], [8.544, 10.104, 2.215], [4.315, 10.605, 0.378], [3.095, 10.783, 2.747], [4.358, 5.659, 10.19], [6.137, 10.416, 9.43], [4.385, 8.686, 2.246], [5.822, 5.03, 3.228], [10.699, 6.949, 6.83], [10.37, 6.11, 3.48], [10.384, 1.07, 9.317], [9.162, 2.747, 10.784], [3.245, 4.375, 3.617], [2.544, 3.906, 9.609], [10.258, 1.973, 2.673]], "P": [[0.623, 2.285, 2.31], [3.247, 0.679, 7.755]], "Si": [[7.892, 9.537, 6.394], [3.737, 6.513, 6.582], [9.728, 4.291, 11.004], [5.391, 9.668, 10.693], [7.721, 10.78, 9.2], [9.241, 5.155, 2.823], [7.758, 10.782, 3.576], [3.803, 4.182, 10.63], [4.751, 9.278, 6.401], [8.137, 9.442, 0.779], [5.325, 8.905, 3.532], [2.315, 4.716, 2.351], [0.817, 0.411, 6.182], [3.48, 9.805, 1.528], [5.349, 6.812, 10.631], [6.472, 6.354, 2.527], [1.238, 4.714, 9.193], [0.492, 7.095, 2.946], [0.974, 6.22, 7.425], [4.614, 4.811, 4.318], [8.309, 6.907, 10.146], [7.979, 3.842, 7.214], [0.642, 9.328, 1.148], [9.219, 2.14, 9.237], [9.089, 6.853, 7.243], [1.642, 11.019, 3.381]]}}, "run_times": ["melt and quench on the learned potential PET-MAD-S 1.6 (with VASP's single points, to correct its pressure), 6 runs (99 atoms): 5,064 to 9,046 s each on 4 vCPUs (AMD EPYC).", "r²SCAN+rVV10 relaxation in VASP, 6 runs (99 atoms): 304 to 437 s each on 16 vCPUs (AMD EPYC).", "r²SCAN response to a field in VASP, 4 runs (99 atoms): 589 to 1,555 s each on 16 vCPUs (AMD EPYC, Intel Xeon).", "r²SCAN response to a field in VASP (again, by damped steps, as the Born charges had missed their sum rule), 2 runs (99 atoms): 1,045 to 2,668 s each on 16 vCPUs (AMD EPYC, Intel Xeon).", "r²SCAN+rVV10 force constants in VASP, 4 runs (99 atoms): 401 to 682 s each on 16 vCPUs (AMD EPYC, Intel Xeon).", "r²SCAN+rVV10 elastic constants in VASP, 4 runs (99 atoms): 583 to 1,285 s each on 16 vCPUs (AMD EPYC, Intel Xeon).", "HSE06 levels in VASP, 4 runs (99 atoms): 117 to 180 s each on 16 vCPUs (AMD EPYC, Intel Xeon).", "r²SCAN optical spectrum in VASP, 4 runs (99 atoms): 363 to 607 s each on 16 vCPUs (AMD EPYC, Intel Xeon).", "r²SCAN+rVV10 elastic constants in VASP, with no result, 2 runs: 787 to 839 s each on 16 vCPUs (AMD EPYC, Intel Xeon)."]}